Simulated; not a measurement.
{"formula": "AlAsO4", "space_group": "P3_121", "property": "point defect", "of": {"defect": "Al vacancy"}, "method": {"name": "r²SCAN supercell at one k-point, searched from several starting structures in PBEsol, corrected for its size, and set against HSE06's band edges", "program": "VASP 6.6.1, with our DFT code for the band edges and the permittivity, and pydefect 0.10.1 for the correction", "known_error": "This sort of defect wasn't checked systematically, but donors' levels deeper than 0.1 eV were 0.4 eV from measured ones on average, and anion vacancies' 0.6 eV; formation energies were 0.5 eV off for Schottky and Frenkel pairs, nearly all in halides, and a like calculation of neutral oxygen vacancies was 0.8 eV off."}, "notes": ["Charges from +3 to −3 were calculated, in a supercell of 72 atoms whose images lie 10.1 Å apart. There, at one mean-value k-point, away from Γ, VASP relaxed 51 defect structures with PBEsol, and then, with r²SCAN, the best at each charge that the defect held. A relaxation stops, often at its first step in the second functional, once it is predicted to gain under 4 meV more in the first or 8 meV in the second, and that gain is counted. One that runs out of steps may have up to 50 meV left. The size correction (after Kumagai and Oba) uses a static permittivity of 4.9 to 5.0 by axis.", "Only the nearest neighbours are listed, so longer bonds may be left out.", "The remaining notes are on the crystal's structure and ground state.", "The gap in r²SCAN is typically 20 to 30% too narrow, by our tests."], "caution": "Some of these results are doubtful; see the notes after them.", "structure": {"cell": {"a": 5.039, "c": 11.272}, "sites": [["Al", "3a", 0.458, 0, "1/3"], ["As", "3b", 0.456, 0, "5/6"], ["O", "6c", 0.1094, 0.7024, 0.2807], ["O", "6c", 0.1185, 0.7143, 0.7864]], "relaxed_in": "r²SCAN", "starting_structure": "a measured one from the Crystallography Open Database"}, "values": {"stable_charges": null, "transition_levels": null, "formation_energy_with_fermi_level_at_valence_band_top_eV": null, "formation_energy_with_fermi_level_in_mid_gap_eV": null}, "ground_state": {"method": "r²SCAN", "program": "our DFT code", "energy_above_hull_meV_per_atom": 0, "magnetic_order": "none"}, "notes_on_the_results": {"notes": ["The band edges are HSE06's, by our DFT code, 6.3 eV apart. Aligned by the mean electrostatic potential, HSE06's valence-band top lies 0.87 eV below r²SCAN's, and its conduction-band bottom 0.40 eV above r²SCAN's, whose gap is 5.01 eV with the supercell's settings. Unless it is said below, a deep level stays put while those edges move, so its depth changes by that edge's shift.", "The defect's levels aren't settled, since at a charge of −3 the whole cell rearranged. Started from the same rearrangement, the perfect supercell gains nothing that matters in PBEsol, so the rearrangement is the defect's own, and reaches too far for this cell.", "The study goes on without counting those runs of the defect, so none of the numbers below is settled. That leaves no calculated state at a charge of −3, though one there may be stable. It may lie far lower, so any formation energy below may be far too high, and any charge beyond those that were calculated is a guess. As the Fermi level rises through the gap, the defect's charge goes from +2 to +1, then 0, then −1, then −2. (+2/+1) lies 1.49 eV above the valence-band top and 4.80 eV below the conduction-band bottom. (+1/0) lies 2.23 eV above the valence-band top and 4.05 eV below the conduction-band bottom. (0/−1) lies 2.96 eV above the valence-band top and 3.32 eV below the conduction-band bottom. (−1/−2) lies 3.55 eV above the valence-band top and 2.73 eV below the conduction-band bottom.", "At a charge of −2, with one unpaired electron and 74% of the atoms' spin on three O, its 4 nearest O (at first 1.75 Å away) move by up to 0.2 Å outwards. At a charge of −1, its 4 nearest O (at first 1.75 Å away) move by up to 0.1 Å outwards and 0.5 Å inwards, and two O have formed a bond of 1.48 Å. At a charge of 0, with one unpaired electron and 92% of the atoms' spin on two O, one O atom nearby moves 1.0 Å, and then has 1 O at 1.44 Å, while one other O atom moves 0.8 Å. At a charge of +1, one O atom nearby moves 1.9 Å, into the empty site, and then has 2 O at 1.44 Å, while one other O atom moves 1.2 Å away from the site. At a charge of +2, with one unpaired electron and 61% of the atoms' spin on one O, one O atom nearby moves 2.0 Å, into the empty site, and then has 2 O at 1.43 Å.", "Formation energy, not settled: 6.34 eV with the Fermi level in mid-gap (2.80 eV at the valence-band top and 0.47 eV at the conduction-band bottom), under the conditions of growth that favour the defect most, with a chemical potential, counted from the element at 0 K, of −7.13 eV for Al, in equilibrium with O₂ gas at 1000 K and 1 bar and solid AsO₂ from the Materials Project. Under the conditions that favour it least, it costs 1.20 eV more.", "At a charge of 0 the defect can capture an electron from the conduction-band bottom, which frees 3.32 eV. Its luminescence isn't settled, since its levels aren't, so these numbers are only for information. The atoms then move, by 12.6 amu^½ Å in mass-weighted distance, and give 1.63 eV to phonons, so the emission peaks at 1.69 eV. Of that relaxation, 0.40 eV is the correction for the cell's size, mostly for the ions' polarisation beyond it. The motion and its forces are only those within the cell. By the forces that set off that motion, the phonons' mean energy is 72 meV, and so the Huang–Rhys factor is 23. That makes the band 0.81 eV wide at half its height in the cold, and 0.86 eV at 300 K. The two states' parabolas cross 0.44 eV up, which is the classical barrier to capture without light. Any error in HSE06's gap passes into these energies.", "At a charge of +1, 0 and −3 at least one starting structure didn't settle, or rearranged the whole cell, and is left out. At a charge of −1 or above, the vacancy's holes can bond the anions around it in many ways. So further starting structures brought those anions together, or moved one towards the empty site. The most promising new structures, if any, were also relaxed in r²SCAN, and count where it finds them clearly lower. A still lower one isn't ruled out.", "These further numbers aren't settled. A state at a charge of −3 isn't counted, since the whole cell rearranged. If it is counted, then by r²SCAN's own states, at +3, +2, +1, 0, −1, −2 and −3, (−2/−3) lies 2.72 eV below the conduction-band bottom."]}, "run_times": {"this_property": ["Our DFT code, r²SCAN single point (18 atoms, 50 k-points): 7 s on 4 vCPUs (AMD EPYC).", "Our DFT code, HSE06 single point with band energies (18 atoms, 36 k-points, bands at 1 k-point): 42 s on 16 vCPUs (AMD EPYC).", "Our DFT code, r²SCAN single point with band energies (18 atoms, 72 k-points, bands at 4 k-points): 9 s on 4 vCPUs (AMD EPYC).", "Our DFT code, r²SCAN DFPT Γ-point phonons, permittivity and Born charges with their ground state (18 atoms, 50 k-points, further k-points of its own for the field's response): 33 s on 16 vCPUs (AMD EPYC).", "pydefect, finite-size charge corrections, 57 runs: 2 to 4 s each on 4 vCPUs, summing to 2.4 min.", "Its runs, timed or not, include those on the perfect crystal, and any on an element, but not those behind its hull of competing phases."]}}